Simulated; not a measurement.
{"formula": "Ni2Ir", "space_group": "Cmcm", "property": "relaxed structure and formation energy", "method": {"name": "r²SCAN", "program": "our DFT code", "known_error": "On magnetic metals in our tests, it missed measured formation enthalpies by 0.08 eV per atom and volumes by 2% on average. Its competing phases and elements may have used one too. Put on one zero, their energies agreed within 0.13 meV per atom in nine of ten, but about one magnetic run in fifty ended in another state."}, "notes": ["A learned potential took the relaxation's first steps, and DFT finished it. No distortion of lower symmetry was looked for, except any that an order of spins or orbitals brings, so the crystal may be unstable against one.", "The values with spin–orbit coupling rest on a further run, with no atom moved and the spins started along c. All the others leave it out. In our tests on six compounds, our DFT code and VASP differed by 0.01 eV per atom on average in the coupling's effect on the formation energy.", "The hull is built from a list of measured and predicted phases of these elements, in the same method. Most of those were relaxed by a learned potential and then loosely by DFT, which in a few left the potential's cell as it was.", "In our tests the cohesive energies of 22 transition metals missed by 0.4 eV per atom on average, and a compound carries its elements' errors in proportion.", "The states at the Fermi level are averaged over about 0.1 eV.", "A label such as Ni1 counts that element's sites, in the structure's order.", "The formation energy is relative to ferromagnetic fcc Ni and fcc Ir.", "Our list of phases has no other structure of this formula, so none was compared.", "r²SCAN can give a metal moments that are too large, or that the real one lacks, and can choose the wrong order."], "structure": {"cell": {"a": 3.611, "b": 10.932, "c": 3.621}, "sites": [["Ni", "4c", 0, 0.0852, 0.25], ["Ni", "4c", 0, 0.7518, 0.25], ["Ir", "4c", 0, 0.4137, 0.25]], "relaxed_in": "r²SCAN", "before_relaxation": {"source": "a calculated one from the Alexandria database", "space_group": "Cmcm", "cell": {"a": 3.618, "b": 10.953, "c": 3.675}, "sites": [["Ni", "4c", 0, 0.0846, 0.25], ["Ni", "4c", 0, 0.7514, 0.25], ["Ir", "4c", 0, 0.4147, 0.25]]}}, "values": {"formation_energy_eV_per_atom": 0.033, "energy_above_hull_meV_per_atom": 47, "cohesive_energy_eV_per_atom": 5.44, "band_gap_eV": 0.0, "states_at_fermi_level_per_eV_per_atom": 1.28, "unenhanced_sommerfeld_coefficient_mJ_per_K2_per_mol_of_atoms": 3.03, "density_g_per_cm3": 14.39, "volume_Å3_per_atom": 11.91, "magnetic_order": "ferromagnetic", "kind_of_order_is_decided_in_this_method": true, "net_moment_μB_per_formula_unit": 1.95, "formation_energy_with_spin_orbit_eV_per_atom": 0.021, "band_gap_with_spin_orbit_eV": 0.0, "states_at_fermi_level_with_spin_orbit_per_eV_per_atom": 1.32, "dimensions_of_bonding": 3, "is_polar": false, "nearest_neighbours_Å": {"Ni–Ir": 2.53, "Ni–Ni": 2.54}, "neighbours": {"Ni1": "6 Ni (2 at 2.54, 2 at 2.56 and 2 at 2.60 Å) and 6 Ir (4 at 2.56 and 2 at 2.60 Å) [cuboctahedron]", "Ni2": "4 Ir (2 at 2.53 and 2 at 2.56 Å) and 8 Ni (2 at 2.54 and 6 at 2.56 Å) [cuboctahedron]", "Ir": "10 Ni (2 at 2.53, 6 at 2.56 and 2 at 2.60 Å) and 2 Ir at 2.61 Å [cuboctahedron]"}, "lowest_mixture_of_other_formulas": [{"formula": "NiIr", "space_group": "I4_1/amd", "share_of_atoms": 0.667, "formation_energy_eV_per_atom": -0.021, "structure_is_from": "Alexandria"}, {"formula": "Ni", "share_of_atoms": 0.333}], "energy_above_that_mixture_meV_per_atom": 47}, "notes_on_the_results": {"notes": ["The relaxed crystal is itself among the listed phases, one from Alexandria."]}, "run_times": {"relaxation_and_ground_state": ["The learned potential PET-OMat, first guess at the structure, which DFT may not use (6 atoms): 9 s on 4 vCPUs (Intel Xeon).", "Our DFT code, r²SCAN single point, 8 runs (6 atoms): from 7 s (160 k-points, spin-polarised) to 33 s (1,344 k-points, spin-polarised) on 4 vCPUs (AMD EPYC), summing to 2.3 min.", "Our DFT code, r²SCAN single point, 26 runs (12 atoms, spin-polarised): from 8 s to 24 s (both of those: 324 k-points, light settings) on 16 vCPUs, summing to 6.7 min.", "Our DFT code, r²SCAN relaxation, 8 runs (spin-polarised): from 11 s (6 atoms, 540 k-points, 6 steps) to 61 s (12 atoms, 288 k-points, 5 steps) on 16 vCPUs, summing to 4.3 min.", "Our DFT code, r²SCAN relaxation (6 atoms, 540 k-points, 5 steps): 14 s on 4 vCPUs (AMD EPYC).", "Our DFT code, r²SCAN single point, 7 runs (6 atoms, 648 k-points, spin-polarised, light settings): 27 s to 7.0 min each on 4 vCPUs (AMD EPYC), summing to 27 min.", "Our DFT code, r²SCAN single point (12 atoms, 324 k-points, spin-polarised, light settings): 33 s on 16 vCPUs (AMD EPYC).", "Our DFT code, r²SCAN relaxation (12 atoms, 288 k-points, spin-polarised, 6 steps): 6.8 min on 16 vCPUs (AMD EPYC).", "Our DFT code, r²SCAN single point with band energies (6 atoms, 1,344 k-points, bands at 485 k-points, spin-polarised): 19 s on 16 vCPUs (AMD EPYC).", "Our DFT code, r²SCAN single point with density of states (6 atoms, 288 k-points, 2,304-point k-mesh for the density of states, spin-polarised): 10 s on 16 vCPUs (AMD EPYC).", "Our DFT code, r²SCAN+SOC single point with density of states (6 atoms, 288 k-points, 2,304-point k-mesh for the density of states): 87 s on 16 vCPUs (AMD EPYC).", "Together these used 7.4 vCPU-hours."]}}